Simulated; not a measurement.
{"formula": "Y4RhSe3", "space_group": "Cmmm", "property": "electric field gradients and quadrupole couplings", "method": {"name": "r²SCAN", "program": "dft", "known_error": "In our tests on 74 crystals, 83 quadrupole couplings of various elements lay typically 10% from the measured ones, and within 25% four times in five, though small ones can be far off."}, "notes": ["The gradients are for atoms at rest. Vzz is the tensor's principal value of largest size. A site's number counts its element's sites in the structure's order."], "caution": "Some of these results are doubtful; see the notes after them.", "structure": {"cell": {"a": 8.3, "b": 11.657, "c": 4.018}, "sites": [["Y", "4g", 0.2738, 0, 0], ["Y", "4j", 0, 0.2598, 0.5], ["Rh", "2c", 0.5, 0, 0.5], ["Se", "2d", 0, 0, 0.5], ["Se", "4e", 0.25, 0.25, 0]], "relaxed_in": "r²SCAN", "starting_structure": "a calculated one from the Alexandria database"}, "values": {"sites": {"Y1": {"Vzz_1e21_V_per_m2": 1.69, "asymmetry": 0.94}, "Y2": {"Vzz_1e21_V_per_m2": -3.0, "asymmetry": 0.27}, "Rh": {"Vzz_1e21_V_per_m2": -6.6, "asymmetry": 0.06, "Vzz_axis": "along b (towards a neighbouring Y)"}, "Se1": {"Vzz_1e21_V_per_m2": -2.73, "asymmetry": 0.61}, "Se2": {"Vzz_1e21_V_per_m2": -2.25, "asymmetry": 0.75}}}, "ground_state": {"method": "r²SCAN", "program": "dft", "energy_above_hull_meV_per_atom": 33, "magnetic_order": "none"}, "notes_on_the_results": {"notes": ["By Löwdin's projections, Rh's d orbitals hold 8.48 electrons, and dxy + dx²−y² − (dxz + dyz)/2 − dz² is +0.06, with z along the axis of Vzz. These counts move charge from anions to cations, so they compare only between sites with like neighbours, and to about 0.03 electron. A positive imbalance makes Vzz more positive, but uneven p orbitals, which aren't counted, often outweigh it.", "At Y1, Y2, Se1 and Se2, a coarser mesh of k-points may change the gradient by up to a quarter, or by 0.04 × 10²¹ V/m² where it is small.", "Where the asymmetry is near 1, Vzz's sign and axis say little."]}, "run_times": {"this_property": ["r²SCAN single point with electric field gradients, 2 runs (8 atoms): 18 s (960 k-points) and 27 s (2,000 k-points) on 16 vCPUs (AMD EPYC).", "r²SCAN single point (8 atoms, 432 k-points): 35 s on 4 vCPUs (AMD EPYC).", "Together these used 14 vCPU-minutes."]}}